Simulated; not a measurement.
{"formula": "WMo", "space_group": "P-1", "property": "electric field gradients and quadrupole couplings", "method": {"name": "r²SCAN", "program": "dft", "known_error": "In our tests on 74 crystals, 83 quadrupole couplings of various elements lay typically 10% from the measured ones, and within 25% four times in five, though small ones can be far off."}, "notes": ["The gradients are for atoms at rest. Vzz is the tensor's principal value of largest size. A coupling is the size of eQVzz/h, for the isotope's tabulated quadrupole moment Q (Stone, IAEA, INDC(NDS)-0833, 2021). A site's number counts its element's sites in the structure's order.", "Spin–orbit coupling is left out, which can move the gradients at and beside W. In our tests it moved some heavy elements' by next to nothing, and Bi's in Bi₂Se₃ by over half.", "We haven't compared a gradient at W1, W2, W3 and W4 with measurement, so the known error doesn't cover it."], "caution": "Some of these results are doubtful; see the notes after them.", "values": {"sites": {"W1": {"Vzz_1e21_V_per_m2": 1.39, "asymmetry": 0.75}, "W2": {"Vzz_1e21_V_per_m2": 1.71, "asymmetry": 0.68}, "W3": {"Vzz_1e21_V_per_m2": 1.72, "asymmetry": 0.92}, "W4": {"Vzz_1e21_V_per_m2": 2.35, "asymmetry": 0.95}, "Mo1": {"Vzz_1e21_V_per_m2": -0.94, "asymmetry": 0.84, "Vzz_axis": "at 14° to its shortest bond (to W)", "isotope": "95Mo", "quadrupole_coupling_size_MHz": 0.498, "highest_NQR_line_MHz": 0.135}, "Mo2": {"Vzz_1e21_V_per_m2": -0.62, "asymmetry": 0.92, "Vzz_axis": "at 29° to its shortest bond (to W)", "isotope": "95Mo", "quadrupole_coupling_size_MHz": 0.332, "highest_NQR_line_MHz": 0.089}, "Mo3": {"Vzz_1e21_V_per_m2": -0.74, "asymmetry": 0.81, "Vzz_axis": "at 15° to its shortest bond (to W)", "isotope": "95Mo", "quadrupole_coupling_size_MHz": 0.392, "highest_NQR_line_MHz": 0.107}, "Mo4": {"Vzz_1e21_V_per_m2": -0.63, "asymmetry": 0.72, "Vzz_axis": "at 19° to its shortest bond (to W)", "isotope": "95Mo", "quadrupole_coupling_size_MHz": 0.332, "highest_NQR_line_MHz": 0.092}}}, "structure": {"cell": {"a": 5.243, "b": 5.474, "c": 9.34, "alpha": 72.99, "beta": 87.11, "gamma": 80}, "sites": [["W", "2i", 0.1249, 0.0004, 0.1251], ["W", "2i", 0.1254, 0.2507, 0.625], ["W", "2i", 0.1247, 0.7502, 0.6255], ["W", "2i", 0.3749, 0.501, 0.3745], ["Mo", "2i", 0.1252, 0.501, 0.1246], ["Mo", "2i", 0.3746, 0.0002, 0.375], ["Mo", "2i", 0.3747, 0.25, 0.8754], ["Mo", "2i", 0.3749, 0.7506, 0.875]], "relaxed_in": "r²SCAN", "starting_structure": "a calculated one from the Alexandria database"}, "ground_state": {"method": "r²SCAN", "program": "dft", "energy_above_hull_meV_per_atom": 9, "magnetic_order": "none"}, "notes_on_the_results": {"notes": ["At Mo1, a coarser mesh of k-points changes the gradient by 11%.", "At Mo2, a coarser mesh of k-points changes the gradient by 13%.", "At Mo3, a coarser mesh of k-points changes the gradient by 11%.", "At Mo4, a coarser mesh of k-points changes the gradient by 14%.", "By Löwdin's projections, Mo1's d orbitals hold 5.27 electrons, and dxy + dx²−y² − (dxz + dyz)/2 − dz² is −0.02, with z along the axis of Vzz; Mo3's d orbitals hold 5.27 electrons, and dxy + dx²−y² − (dxz + dyz)/2 − dz² is −0.02, with z along the axis of Vzz; Mo4's d orbitals hold 5.24 electrons, and dxy + dx²−y² − (dxz + dyz)/2 − dz² is −0.02, with z along the axis of Vzz. These counts move charge from anions to cations, so they compare only between sites with like neighbours, and to about 0.03 electron. A positive imbalance makes Vzz more positive, but uneven p orbitals, which aren't counted, often outweigh it.", "At W1, W2, W3 and W4, a coarser mesh of k-points may change the gradient by up to a quarter, or by 0.04 × 10²¹ V/m² where it is small.", "Where the asymmetry is near 1, Vzz's sign and axis say little.", "The remaining notes are on the crystal's structure and ground state.", "The crystal lies 9 meV per atom above another structure of this formula, one from OQMD in space group Pm-3m."]}, "run_times": {"this_property": ["r²SCAN single point with electric field gradients, 2 runs (16 atoms): 35 s (420 k-points) and 67 s (864 k-points) on 16 vCPUs (AMD EPYC).", "r²SCAN single point (16 atoms, 420 k-points): 45 s on 16 vCPUs (AMD EPYC).", "Together these used 39 vCPU-minutes."]}}